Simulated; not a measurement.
{"formula": "SrLaCoO4", "space_group": "I4mm", "property": "Bader charges", "method": {"name": "r²SCAN+U (U = 2.3 eV on Co), with Bader's analysis of the density", "program": "our DFT code", "known_error": "In our tests on over 100 crystals, our DFT code's and VASP's mean charges of an element differed by 0.01 e in the median, and by about 0.3 e at most, in perchlorates, where our DFT code's match a calculation with all the electrons."}, "notes": ["Sites are numbered by element in the order of the structure's list, and are given only where an element's atoms differ by 0.05 e or more.", "A Bader charge is not an oxidation state: in a salt it's usually smaller, and in an alloy it also counts how the atoms share the space.", "Our own script averages the atoms' charges, and gives any maximum of the density on a bond between two like atoms of a non-metal or metalloid to those atoms.", "The remaining notes are on the crystal's structure and ground state.", "In a compound of low-spin Fe, Co or Ni without moments, the gap in r²SCAN+U can be too wide as well as too narrow."], "structure": {"cell": {"a": 3.801, "c": 12.308}, "sites": [["Sr", "2a", 0, 0, 0], ["La", "2a", 0, 0, 0.2796], ["Co", "2a", 0, 0, 0.6351], ["O", "2a", 0, 0, 0.4755], ["O", "2a", 0, 0, 0.7988], ["O", "4b", 0, 0.5, 0.1454]], "relaxed_in": "r²SCAN+U (U = 2.3 eV on Co)", "starting_structure": "a calculated one from the Materials Project"}, "values": {"mean_charges_e": {"Sr": 1.58, "La": 2.1, "Co": 1.5, "O": -1.29}, "charges_of_unlike_sites_e": {"O1": -1.34, "O2": -1.33, "O3": -1.25}, "mean_basin_volumes_Å3": {"Sr": 15.5, "La": 17.7, "Co": 7.1, "O": 12.2}}, "ground_state": {"method": "r²SCAN+U", "program": "our DFT code", "energy_above_hull_meV_per_atom": 6, "magnetic_order": "none"}, "notes_on_the_results": {"notes": ["The remaining notes are on the crystal's structure and ground state.", "The crystal's relaxation began in space group Aea2 with 14 atoms in the primitive cell, and ended within 0.03 Å of the higher symmetry of space group I4mm.", "The crystal lies 6 meV per atom above another structure of this formula, one from our own calculations in space group C2/m."]}, "run_times": {"this_property": ["Our DFT code, r²SCAN+U single point with Bader charges (14 atoms, 216 k-points): 49 s on 4 vCPUs (AMD EPYC)."]}}